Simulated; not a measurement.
{"film": "amorphous InGaZnO₄ of low density (5.53 g/cm³)", "defect": "an oxygen vacancy", "method": "Plane-wave PAW DFT in our DFT code, at the one k-point (¼, ¼, ¼) and at the film's own fixed lattice. r²SCAN found the structures, with the middle of a smooth cutoff at 330 eV in the searches and then at 540 eV. HSE06, DD-PBE0 and HISS are single points at those structures, at 510 eV. DD-PBE0 has 1/ε∞ = 0.292 of exact exchange, by the film's calculated ε∞, and HISS is a double range-separated hybrid. An even number of electrons was relaxed without spin, and then tested for a lower magnetic state in r²SCAN, but in the hybrids only at saddles with a narrow gap. \"HSE06, relaxed\" is no single point, but has each structure converged again in HSE06. At each charge DFT relaxed starting structures about the site, and for a full shell that stayed there a learned potential proposed more. The lowest form at the site was taken, which needn't be the lowest in the cell. Where hops were searched, it then settled, step by step, into any lower minimum that it reaches with its electrons kept, either over less than 0.2 eV or, if that minimum is no hop away, by a way no higher than its lowest hop. Values are for the settled form unless they say otherwise. A vacancy lies at that O site of the perfect film which is left over when all O are matched to those by the least movement, so it can move while trapped electrons stay on some of the same metals. An ionised one often settles at another site, and its main level then includes that move. Annealing, which wasn't done, would let an ionised one find lower sites and the glass close up further about it, and so raise its levels. A formation energy has the Fermi level at the conduction edge, counts O from ½O₂ and H from ½H₂ at rest, and has Kumagai and Oba's correction for a charge's images. A level (q/q′) is the Fermi level at which those charges tie. Levels are counted from the same method's conduction edge in the perfect cell, with its atoms at rest, so a negative one is in the gap and a positive one in the band. A hop moves an O or H by over 1.5 Å to another site, or changes what an H is bonded to. It keeps any trapped electrons at every minimum and saddle on its way, and in r²SCAN has a barrier back of at least 0.15 eV. Its barrier is r²SCAN's highest saddle over the start, with no zero-point energy or correction for images. Where it has several, those within 0.1 eV of that one were tested too, and some lower ones, as where its prefactor is large. Its rate adds the waiting time over any of them that lengthens the wait by a quarter or more in some method. An untested one may still be the slowest. A rate is along that one way, and counts no time in any minimum but the start. A hop's end may fall further. A single hop may be undone, so these aren't the activation energies of diffusion. Rates are from harmonic transition-state theory with quantum modes and no thermal expansion, times Skodje and Truhlar's tunnelling factor for a parabolic barrier. A prefactor is one saddle's rate divided by exp(−barrier/kT), so it includes the zero-point energy, which the barrier leaves out. Every method's rate has r²SCAN's prefactor, in which any other mode within 15 cm⁻¹ of zero counts as 15. A site that has no such form, as one that traps nothing, has no value. A hop is a site's lowest of its sort in r²SCAN, even where the defect would sooner ionise. A site has no value where none of that sort was converged, and may have none where its search suggests a lower one, so those that have one needn't be typical. Nor has it one in a method in which the hop is shallow, with a filled level at its start or a counted saddle over the conduction edge or within 0.3 eV of it. Two sites of a cell that give the same values, as where they lead to one form, count once. Each quantity is over the sites that have it in all the methods shown, and a method that lacks over a fifth of its sites isn't shown. Sites are grouped by the metals about the vacant site, the hydroxyl's O or the hydride, and for a level about the O that was taken out.", "film's_making": "The film is modelled by 8 cubic, periodic and stoichiometric cells of 168 atoms, with no surface and no hydrogen of their own. A learned potential cooled each from a melt, at 10 K/ps from 1,900 to 700 K, in a swollen box that it then released, which left it less dense, with wider voids. r²SCAN relaxed the cells to zero pressure, though a cube keeps a shear stress of about 1 GPa, and aged them: it put a vacancy (neutral, and +2) or a proton at each O, or a hydride beside each metal atom, relaxed, undid that and relaxed again, and kept any form that was over 0.04 eV lower with no O–O or metal–metal bond. A wider search can still find lower ones. A sputtered or ALD film isn't made so, and its structure may differ.", "known_errors": {"levels": "At 34 sites r²SCAN's search was repeated with twice the effort and another seed. Of their 60 forms, 49 kept their energy within 0.05 eV. Seven came out lower, by up to 0.4 eV (about 30% of r²SCAN's gap), and four higher, by up to 0.75. Forms in five compositions were relaxed again in cells eight times as large, in r²SCAN at the lower cutoff and with no new search. Some bare vacancies then gave their electrons to the band, and fell by 0.4 to 1.5 eV (30% of r²SCAN's gap or more), so the small cell can hold forms that a film wouldn't. They were all three neutral ones whose filled level lay within 0.3 eV of the conduction edge, three of 13 from there to 0.7, and seven of nine at +1 within 0.6, but none of 13 deeper forms. With electrons kept at the defect, 39 levels moved by 0.05 eV (root mean square; 4% of that gap), and 81 formation energies by 0.06, but 20 others, in which more than five atoms move over 0.5 Å, by 0.18 (15%). At the same structures, 16 r²SCAN levels differed in VASP by 0.04 eV, and 40 formation energies by 0.07 (root mean squares; 3 and 5% of the gap). From each method's conduction edge, 29 levels lay on average 0.57 eV higher in r²SCAN than in the RPA with G₀W₀'s edge, and 0.40 higher in HSE06 (19 and 14% of G₀W₀'s gap). DD-PBE0's and HISS's differed from the RPA's by 2 and 5% of it (root mean squares), though their gaps are 17% wider. Where the ionised vacancy barely stays at its site, how far it settles depends on the search. ", "hops": "At 34 sites r²SCAN's search was repeated with twice the effort and another seed. Of their 50 lowest barriers, 37 stayed within 0.05 eV. The rest moved by a median of 24%, and three several-fold, mostly as the defect began in another form. At the full cutoff and with opposite finite differences, 12 hops' r²SCAN prefactors moved by 0.08 of a decade (root mean square; 20%), but the harmonic approximation itself wasn't tested. Converged again in cells eight times as large, in r²SCAN at the lower cutoff, 61 barriers moved by 0.10 eV (root mean square; 12% of their mean), and most where the defect rearranges the film widely. Nine more had saddles whose filled level lay over r²SCAN's conduction edge or within 0.3 eV of it, and at least four of those ionised. Even with their electrons kept at the defect, the nine fell by 25% on average (17% in HSE06 at those structures), and two by over 75%. At the same structures, 31 r²SCAN barriers differed in VASP by 0.05 eV (root mean square; 6%). Against the RPA at the same structures, 36 barriers of defects with H were on average 12% lower in r²SCAN, and 7 to 8% in HSE06 and DD-PBE0, while HISS's scattered by 12%. For 24 of bare vacancies, the root mean square difference was 5% in HSE06 and DD-PBE0, 10% in r²SCAN and 14% in HISS. "}, "lab_check": {"levels": "We found no measured thermodynamic level or formation energy of this defect in an amorphous film, so those and their trends with composition are unchecked. In crystalline ZnO, each method makes the vacancy deep, with no stable +1 charge, as is observed. Its filled level's depth there was 32% (1.0 eV) less than its absorption peak's energy in HSE06, which misses our bar of 0.8 eV, and 9 to 11% less in DD-PBE0 and HISS. With no bar set, 53 neutral vacancies' filled levels in amorphous InGaZnO₄ were compared with the mean optical depths of states in two sorts of transistor, which were put down to vacancies only by comparison with DFT. On average HSE06's were 17 and 31% too shallow, DD-PBE0's 36 and 13% too deep, and HISS's within 15%. HSE06's gap of amorphous InGaZnO₄ is 21% under measured ones, and DD-PBE0's and HISS's are 8 to 9% over.", "hops": "We found no measured barrier or rate that is known to be this defect's, so these values are unchecked. Models of films' anneals and transistors' drift that were built on like calculations have missed their tests against measurements."}, "density_g/cm³": 5.53, "sites": "32 in 8 cells, each chosen at random, apart from its cell's others", "of_which_are_in_a_lower_form_of_their_cell,_to_which_the_defect_led,_and_needn't_be_typical": 2, "mean_gap_eV": {"r²SCAN": 1.38, "HSE06": 2.53, "DD-PBE0": 3.64, "HISS": 3.43, "HSE06, relaxed": 2.6}, "sites_that_trap_no_further_electrons_in_r²SCAN,_which_alone_searched_them": 0, "other_sites_by_their_stable_charge_at_the_conduction_edge,_before_any_hop": {"r²SCAN": {"+2": 21, "0": 11}, "HSE06": {"0": 20, "+2": 12}, "DD-PBE0": {"0": 31, "+2": 1}, "HISS": {"0": 29, "+2": 3}, "HSE06, relaxed": {"0": 20, "+2": 12}}, "sites_whose_lowest_way_out_found_in_r²SCAN_is_to_ionise,_by_charge": {"0": 28}, "the level (+2/0) from the conduction edge, in eV": {"sites": 32, "mean": {"r²SCAN": 0.14, "HSE06": -0.08, "DD-PBE0": -0.53, "HISS": -0.4, "HSE06, relaxed": -0.12}, "standard_deviation": {"r²SCAN": 0.26, "HSE06": 0.27, "DD-PBE0": 0.28, "HISS": 0.3, "HSE06, relaxed": 0.27}, "least": {"r²SCAN": -0.36, "HSE06": -0.6, "DD-PBE0": -1.07, "HISS": -0.94, "HSE06, relaxed": -0.61}, "most": {"r²SCAN": 0.67, "HSE06": 0.45, "DD-PBE0": 0.02, "HISS": 0.21, "HSE06, relaxed": 0.42}, "HSE06's_mean_by_the_metals": {"GaZn2": "0.10 at 3 sites", "In2Ga": "-0.17 at 5 sites", "In3Ga": "-0.27 at 3 sites", "InGaZn": "-0.29 at 3 sites"}, "note": "At 2 of those 32 sites it rests on a form that is shallow in r²SCAN, with a filled level over the conduction edge or within 0.3 eV of it, and half or more of such forms ionised in a larger cell."}, "the level (+2/0) from the conduction edge once each charge has made the most downhill of its lowest few hops, if any, in eV": {"sites": 29, "mean": {"r²SCAN": 0.25, "HSE06": 0.03, "DD-PBE0": -0.42, "HISS": -0.28, "HSE06, relaxed": 0.0}, "standard_deviation": {"r²SCAN": 0.27, "HSE06": 0.28, "DD-PBE0": 0.29, "HISS": 0.31, "HSE06, relaxed": 0.28}, "least": {"r²SCAN": -0.27, "HSE06": -0.47, "DD-PBE0": -0.92, "HISS": -0.86, "HSE06, relaxed": -0.49}, "most": {"r²SCAN": 0.74, "HSE06": 0.6, "DD-PBE0": 0.17, "HISS": 0.36, "HSE06, relaxed": 0.55}, "HSE06's_mean_by_the_metals": {"GaZn2": "0.02 at 3 sites", "In2Ga": "-0.14 at 5 sites", "In3Ga": "-0.10 at 3 sites", "InGaZn": "0.12 at 3 sites"}, "note": "At 2 of those 29 sites it rests on a form that is shallow in r²SCAN, with a filled level over the conduction edge or within 0.3 eV of it, and half or more of such forms ionised in a larger cell."}, "the level (+2/0) from the conduction edge with both charges at the chosen site, before any settling elsewhere, in eV": {"sites": 32, "mean": {"r²SCAN": 0.05, "HSE06": -0.17, "DD-PBE0": -0.62, "HISS": -0.49, "HSE06, relaxed": -0.21}, "standard_deviation": {"r²SCAN": 0.27, "HSE06": 0.29, "DD-PBE0": 0.3, "HISS": 0.31, "HSE06, relaxed": 0.28}, "least": {"r²SCAN": -0.39, "HSE06": -0.65, "DD-PBE0": -1.12, "HISS": -1.03, "HSE06, relaxed": -0.68}, "most": {"r²SCAN": 0.48, "HSE06": 0.29, "DD-PBE0": -0.16, "HISS": 0.04, "HSE06, relaxed": 0.24}, "HSE06's_mean_by_the_metals": {"GaZn2": "0.10 at 3 sites", "In2Ga": "-0.31 at 5 sites", "In3Ga": "-0.27 at 3 sites", "InGaZn": "-0.29 at 3 sites"}, "note": "At 2 of those 32 sites it rests on a form that is shallow in r²SCAN, with a filled level over the conduction edge or within 0.3 eV of it, and half or more of such forms ionised in a larger cell."}, "the formation energy at charge +2, in eV": {"sites": 32, "mean": {"r²SCAN": 3.27, "HSE06": 3.53, "DD-PBE0": 4.51, "HISS": 4.56, "HSE06, relaxed": 3.59}, "standard_deviation": {"r²SCAN": 0.62, "HSE06": 0.64, "DD-PBE0": 0.64, "HISS": 0.67, "HSE06, relaxed": 0.64}, "least": {"r²SCAN": 2.17, "HSE06": 2.38, "DD-PBE0": 3.36, "HISS": 3.28, "HSE06, relaxed": 2.45}, "most": {"r²SCAN": 4.3, "HSE06": 4.6, "DD-PBE0": 5.63, "HISS": 5.72, "HSE06, relaxed": 4.63}, "HSE06's_mean_by_the_metals": {"In2Ga": "3.48 at 4 sites", "In2GaZn": "3.62 at 3 sites", "In3Ga": "3.56 at 3 sites", "InGaZn": "4.19 at 3 sites"}}, "the formation energy at charge 0, in eV": {"sites": 32, "mean": {"r²SCAN": 3.56, "HSE06": 3.36, "DD-PBE0": 3.45, "HISS": 3.77, "HSE06, relaxed": 3.36}, "standard_deviation": {"r²SCAN": 0.41, "HSE06": 0.45, "DD-PBE0": 0.46, "HISS": 0.52, "HSE06, relaxed": 0.45}, "least": {"r²SCAN": 2.42, "HSE06": 2.06, "DD-PBE0": 2.08, "HISS": 2.25, "HSE06, relaxed": 2.06}, "most": {"r²SCAN": 4.39, "HSE06": 4.16, "DD-PBE0": 4.24, "HISS": 4.53, "HSE06, relaxed": 4.15}, "HSE06's_mean_by_the_metals": {"In2Ga": "2.90 at 5 sites", "In3Ga": "3.02 at 3 sites", "InGaZn": "3.54 at 4 sites"}, "note": "At 2 of those 32 sites it rests on a form that is shallow in r²SCAN, with a filled level over the conduction edge or within 0.3 eV of it, and half or more of such forms ionised in a larger cell."}, "the trapped electrons' Kohn–Sham level, where it's the highest filled one, at charge 0, from the conduction edge, in eV": {"sites": 29, "mean": {"r²SCAN": -0.76, "HSE06": -1.37, "DD-PBE0": -2.33, "HISS": -1.88, "HSE06, relaxed": -1.45}, "standard_deviation": {"r²SCAN": 0.28, "HSE06": 0.36, "DD-PBE0": 0.39, "HISS": 0.44, "HSE06, relaxed": 0.3}, "least": {"r²SCAN": -1.13, "HSE06": -1.84, "DD-PBE0": -2.84, "HISS": -2.44, "HSE06, relaxed": -1.84}, "most": {"r²SCAN": -0.05, "HSE06": -0.35, "DD-PBE0": -1.16, "HISS": -0.55, "HSE06, relaxed": -0.59}, "HSE06's_mean_by_the_metals": {"In2Ga": "-1.64 at 5 sites", "InGaZn": "-1.31 at 4 sites"}, "note": "It leaves out any site whose level is buried in the valence band in one of these methods, and so may be too shallow. At 2 of those 29 sites it rests on a form that is shallow in r²SCAN, with a filled level over the conduction edge or within 0.3 eV of it, and half or more of such forms ionised in a larger cell."}, "the barrier of the lowest hop found at charge +2 (the vacancy moves), in eV": {"sites": 31, "mean": {"r²SCAN": 0.64, "HSE06": 0.68, "DD-PBE0": 0.7, "HISS": 0.74, "HSE06, relaxed": 0.68}, "standard_deviation": {"r²SCAN": 0.31, "HSE06": 0.34, "DD-PBE0": 0.36, "HISS": 0.42, "HSE06, relaxed": 0.35}, "least": {"r²SCAN": 0.2, "HSE06": 0.24, "DD-PBE0": 0.23, "HISS": 0.15, "HSE06, relaxed": 0.17}, "most": {"r²SCAN": 1.53, "HSE06": 1.69, "DD-PBE0": 1.74, "HISS": 1.9, "HSE06, relaxed": 1.69}, "HSE06's_mean_by_the_metals": {"In2Ga": "0.69 at 4 sites", "In2GaZn": "0.84 at 3 sites", "In3Ga": "0.56 at 3 sites"}}, "log10 of the rate per second of the lowest hop found at charge +2 (the vacancy moves), at 100 °C": {"sites": 31, "mean": {"r²SCAN": 4.2, "HSE06": 3.7, "DD-PBE0": 3.5, "HISS": 2.8, "HSE06, relaxed": 3.7}, "standard_deviation": {"r²SCAN": 4.2, "HSE06": 4.6, "DD-PBE0": 4.7, "HISS": 5.3, "HSE06, relaxed": 4.6}, "note": "At 1 of the 32 sites the hop is too fast for the theory in some method, and the mean takes its formula's rate all the same, up to kT/h."}, "log10 of the rate per second of the lowest hop found at charge +2 (the vacancy moves), at 250 °C": {"sites": 31, "mean": {"r²SCAN": 6.7, "HSE06": 6.3, "DD-PBE0": 6.2, "HISS": 5.7, "HSE06, relaxed": 6.3}, "standard_deviation": {"r²SCAN": 3.1, "HSE06": 3.3, "DD-PBE0": 3.4, "HISS": 3.7, "HSE06, relaxed": 3.3}, "note": "At 1 of the 32 sites the hop is too fast for the theory in some method, and the mean takes its formula's rate all the same, up to kT/h."}, "log10 of the rate per second of the lowest hop found at charge +2 (the vacancy moves), at 400 °C": {"sites": 31, "mean": {"r²SCAN": 8.0, "HSE06": 7.8, "DD-PBE0": 7.7, "HISS": 7.3, "HSE06, relaxed": 7.8}, "standard_deviation": {"r²SCAN": 2.4, "HSE06": 2.6, "DD-PBE0": 2.6, "HISS": 2.9, "HSE06, relaxed": 2.6}, "note": "At 1 of the 32 sites the hop is too fast for the theory in some method, and the mean takes its formula's rate all the same, up to kT/h."}, "the barrier of the lowest hop found at charge 0 (the vacancy moves), in eV": {"sites": 22, "mean": {"DD-PBE0": 1.95}, "standard_deviation": {"DD-PBE0": 0.79}, "least": {"DD-PBE0": 0.3}, "most": {"DD-PBE0": 3.5}, "note": "In r²SCAN the defect would probably ionise first at 18 of them, and the hop is shallow at 19 of them, where a larger cell would probably lower its barrier."}, "log10 of the rate per second of the lowest hop found at charge 0 (the vacancy moves), at 100 °C": {"sites": 22, "mean": {"DD-PBE0": -12.3}, "standard_deviation": {"DD-PBE0": 9.9}}, "log10 of the rate per second of the lowest hop found at charge 0 (the vacancy moves), at 250 °C": {"sites": 22, "mean": {"DD-PBE0": -4.7}, "standard_deviation": {"DD-PBE0": 6.9}}, "log10 of the rate per second of the lowest hop found at charge 0 (the vacancy moves), at 400 °C": {"sites": 22, "mean": {"DD-PBE0": -0.5}, "standard_deviation": {"DD-PBE0": 5.2}}}